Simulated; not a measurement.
{"formula": "K2CO3", "space_group": "C2/c", "property": "elastic stiffness", "method": {"name": "r²SCAN, from the stresses under strains of about 1% with the atoms relaxed, at 0 K", "program": "dft", "known_error": "In our tests of r²SCAN on semiconductors and insulators without moments, the bulk modulus was typically 6% from the measured one (167 crystals), and the shear modulus 4%, mostly too high (57)."}, "notes": ["The constants are the independent ones, in Voigt's notation, with x along a and y in the plane of a and b.", "The remaining notes are on the crystal's structure and ground state.", "The gap in r²SCAN is typically 20 to 30% too narrow, by our tests."], "values": {"bulk_modulus_GPa": null, "shear_modulus_GPa": null, "young_modulus_GPa": null, "poisson_ratio": null, "elastically_stable": false, "elastic_constants_GPa": {"C11": 79.0, "C12": 30.8, "C13": 24.6, "C22": 80.1, "C23": 26.5, "C33": 40.5, "C44": -0.5, "C55": 18.6, "C66": 26.5, "C15": -17.4, "C25": -2.8, "C35": -3.9, "C46": -7.1}, "density_g_per_cm3": 2.47}, "measured": ["Measured on K2CO3 (monoclinic, P21/c): density 2.43 g/cm³ (given as specific gravity).", "Measured on K2CO3 (monoclinic, P21/c): density 2.428 g/cm³.", "Measured on K2CO3 (monoclinic, P21/c): density 2.428 g/cm³ (292 K)."], "structure": {"cell": {"a": 5.592, "b": 10.033, "c": 6.752, "beta": 100.83}, "sites": [["K", "4a", 0, 0, 0], ["K", "4e", 0, 0.3344, 0.25], ["C", "4e", 0, 0.6681, 0.25], ["O", "4e", 0, 0.7969, 0.25], ["O", "8f", 0.1719, 0.3959, 0.6872]], "relaxed_in": "r²SCAN", "starting_structure": "a calculated one from the Materials Project"}, "ground_state": {"method": "r²SCAN", "program": "dft", "energy_above_hull_meV_per_atom": 0, "magnetic_order": "none"}, "notes_on_the_results": {"notes": ["The crystal is mechanically unstable, and has no moduli: a strain in the proportions ε₄ = 1, ε₆ = 0.2 lowers its energy."]}, "run_times": {"this_property": ["r²SCAN relaxation in a fixed cell for the elastic constants, 9 runs (12 atoms, 96 k-points): from 7 s (2 steps) to 17 s (6 steps) on 16 vCPUs (AMD EPYC), summing to 1.7 min."]}}